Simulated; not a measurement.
{"material": "amorphous Si₉₀P₁₀ oxide", "family": "silicate glasses and oxynitrides", "design": {"base": "Si", "second": "P", "second_percent": 10, "third": null, "third_percent": 0, "fourth": null, "fourth_percent": 0, "nitrogen": 0}, "nominal_atomic_percent": {"O": 67.21, "P": 3.28, "Si": 29.51}, "method": "One cell of this glass, which learned potentials quenched from the melt and DFT then relaxed. One cell's values scatter about the glass's. Springs kept the hot anions from pairing. So fast a quench leaves more disorder than a real glass has, and the composition may really crystallise or unmix. VASP then calculated the cells in r²SCAN+rVV10 at one k-point, without spin. A cell counts as relaxed if no force is over 0.15 eV/Å. A learned potential proposes how the ions follow a strain or a field, and directions in which it slides are pinned. That can leave one cell's modulus a fifth too high. The moduli are Voigt's averages, an upper bound. Neighbours are counted within 1.32 times the cation's usual distance to its three nearest anions, and their means are over the cations. The mean bond length averages each kind of bond's median. The formation energy is from the elements' crystals and molecules, whose runs had their own cutoff and k-meshes, with no correction. The electrons' responses are plain r²SCAN's. The spectrum is of independent electrons on a finer mesh, with the empty bands raised by HSE06's shift. Tauc's line is fitted where α is 30,000 to 200,000 per cm, and no gap is given where it ends well below the cells' lowest transitions. The index is at 633 nm, from ε∞ in a finite field, with that spectrum's dispersion.", "check_against_measurements": {"summary": "Against measurements on dense films and bulk glasses of oxides and oxynitrides, this method's mean error, and its root-mean-square error in a change, were: density 1% low and 5% (45 cases); Young's modulus 18% low and 21% (29 cases); index 1% high and 3% (34 cases); dielectric constant κ 3% low and 37% (76 cases); Tauc gap 13% low and 23% (31 cases, and 1 with no value). Over amorphous materials of all sorts, they were 1% high and 2% for 50 bond lengths, and 1% high and 13% for 53 coordination numbers. No formation energy or thermal conductivity was compared.", "properties": {"density": {"bar": "met", "least_change_taken_as_resolved": "12%"}, "Young's modulus": {"bar": "missed, with an error in a change of 21% (23% among films), against a bar of 11% and 64% for predicting no change", "least_change_taken_as_resolved": "26%"}, "refractive index": {"bar": "missed, with an error in a change of 4.1% among films, against a bar of 3.5% and 19% for predicting no change", "least_change_taken_as_resolved": "7%"}, "dielectric constant κ": {"bar": "missed, with an error in a change of 37% (45% among films), against a bar of 15% and 90% for predicting no change", "least_change_taken_as_resolved": "57%"}, "Tauc gap": {"bar": "missed, with an error in a change of 23%, against a bar of 9% and 39% for predicting no change", "least_change_taken_as_resolved": "26%"}, "mean bond length": {"bar": "missed, with an error in a change of 2.7% among films, against a bar of 2% and 22% for predicting no change", "least_change_taken_as_resolved": "4%"}, "mean coordination number": {"bar": "missed, with an error in a change of 13% (15% among films), against a bar of 10% and 69% for predicting no change", "least_change_taken_as_resolved": "17%"}}}, "atoms_in_the_cell": {"O": 65, "P": 2, "Si": 30}, "density_g_per_cm3": 2.15, "youngs_modulus_gpa": 60.512, "mean_coordination": 4.031, "mean_bond_length_angstrom": 1.618, "formation_energy_ev_per_atom": -2.882, "static_dielectric_constant": 3.67, "refractive_index": 1.447, "tauc_gap_ev": 7.959, "bulk_modulus_gpa": 35.707, "shear_modulus_gpa": 24.85, "electronic_dielectric_constant": 2.073, "hse06_gap_between_levels_at_gamma_ev": 6.009, "failures": [], "structure_from_the_learned_potential": {"cubic_cell_side_angstrom": 11.471, "positions_angstrom": {"O": [[6.765, 2.69, 8.482], [8.181, 3.018, 10.716], [2.829, 7.074, 3.625], [2.684, 5.328, 1.708], [4.257, 9.836, 9.317], [4.584, 1.954, 9.772], [6.233, 4.356, 1.813], [7.056, 6.0, 3.714], [7.741, 8.541, 10.82], [10.162, 1.035, 7.219], [3.942, 9.229, 4.455], [4.565, 4.992, 6.362], [0.351, 2.699, 8.558], [4.748, 11.125, 2.405], [2.308, 0.576, 5.625], [1.919, 9.018, 10.578], [7.246, 0.049, 3.079], [2.007, 10.538, 3.469], [1.125, 8.572, 4.355], [9.068, 8.209, 8.477], [3.183, 8.952, 2.019], [10.772, 8.395, 6.369], [8.922, 4.597, 4.779], [11.32, 11.17, 5.152], [7.349, 5.099, 9.393], [5.322, 7.424, 5.721], [5.581, 9.07, 0.853], [10.754, 6.618, 4.452], [5.819, 0.526, 4.876], [9.287, 3.336, 8.385], [6.822, 0.796, 10.308], [10.19, 1.264, 9.783], [7.117, 5.687, 6.362], [5.713, 6.901, 10.726], [8.609, 11.38, 5.42], [1.647, 4.849, 8.07], [11.431, 9.325, 8.729], [6.783, 2.051, 1.105], [4.765, 9.704, 6.808], [3.684, 10.774, 0.153], [11.284, 4.108, 3.83], [4.833, 6.544, 2.281], [11.094, 10.56, 11.023], [4.447, 3.048, 0.62], [11.204, 6.678, 8.337], [3.98, 4.822, 3.803], [1.225, 2.929, 5.619], [2.483, 3.379, 10.091], [4.84, 4.587, 10.002], [5.452, 6.531, 8.248], [6.265, 3.798, 4.786], [8.916, 0.586, 0.359], [1.281, 6.707, 6.22], [3.884, 2.67, 5.305], [7.174, 6.928, 1.328], [0.92, 1.472, 3.526], [1.848, 11.159, 9.586], [10.932, 4.874, 6.415], [5.221, 2.198, 2.838], [5.645, 0.284, 8.047], [2.765, 2.43, 7.634], [6.65, 9.557, 4.946], [8.869, 10.535, 9.628], [6.741, 9.404, 8.538], [10.216, 2.023, 4.852]], "P": [[5.641, 2.968, 1.575], [3.426, 5.951, 2.798]], "Si": [[3.03, 10.218, 10.272], [6.521, 7.926, 0.208], [0.73, 9.979, 9.967], [5.694, 0.62, 3.239], [6.329, 5.984, 2.306], [7.758, 1.594, 11.343], [2.578, 8.907, 3.581], [7.922, 3.594, 9.204], [4.038, 3.289, 10.47], [9.796, 11.415, 10.595], [0.189, 2.643, 4.381], [10.071, 0.619, 5.648], [0.281, 7.62, 5.289], [1.284, 0.106, 4.409], [5.36, 10.162, 8.197], [5.165, 8.998, 5.426], [2.562, 2.11, 6.054], [0.551, 5.727, 7.288], [5.944, 1.437, 9.096], [1.812, 3.329, 8.593], [7.213, 11.064, 4.686], [10.611, 8.149, 7.966], [8.1, 9.152, 9.362], [10.36, 2.093, 8.42], [4.658, 4.043, 5.053], [5.6, 6.196, 6.692], [7.39, 4.981, 4.932], [10.468, 5.081, 4.857], [4.287, 9.927, 1.401], [5.864, 5.772, 9.603]]}}, "structure_relaxed_by_dft": {"cubic_cell_side_angstrom": 11.452, "positions_angstrom": {"O": [[6.731, 2.695, 8.463], [8.123, 3.016, 10.702], [2.837, 7.056, 3.604], [2.676, 5.308, 1.703], [4.258, 9.806, 9.306], [4.571, 1.951, 9.787], [6.235, 4.338, 1.806], [7.031, 5.982, 3.716], [7.738, 8.523, 10.787], [10.149, 1.035, 7.219], [3.946, 9.205, 4.429], [4.544, 4.966, 6.35], [0.349, 2.709, 8.548], [4.745, 11.117, 2.412], [2.303, 0.556, 5.638], [1.923, 9.011, 10.57], [7.237, 0.081, 3.088], [2.014, 10.517, 3.462], [1.117, 8.542, 4.303], [9.062, 8.201, 8.446], [3.184, 8.941, 1.993], [10.768, 8.395, 6.347], [8.906, 4.572, 4.764], [11.3, 11.151, 5.146], [7.327, 5.112, 9.379], [5.318, 7.393, 5.693], [5.603, 9.075, 0.865], [10.71, 6.608, 4.44], [5.801, 0.525, 4.893], [9.258, 3.338, 8.373], [6.811, 0.78, 10.273], [10.161, 1.279, 9.781], [7.097, 5.653, 6.364], [5.689, 6.909, 10.713], [8.591, 11.362, 5.431], [1.667, 4.841, 8.037], [11.426, 9.319, 8.709], [6.733, 2.023, 1.097], [4.754, 9.662, 6.793], [3.696, 10.774, 0.148], [11.282, 4.101, 3.822], [4.827, 6.522, 2.259], [11.086, 10.553, 11.012], [4.425, 3.06, 0.643], [11.212, 6.68, 8.312], [3.981, 4.812, 3.784], [1.219, 2.91, 5.634], [2.467, 3.386, 10.089], [4.838, 4.578, 10.005], [5.416, 6.524, 8.232], [6.254, 3.769, 4.775], [8.888, 0.579, 0.373], [1.281, 6.69, 6.174], [3.864, 2.649, 5.277], [7.176, 6.912, 1.319], [0.937, 1.471, 3.532], [1.854, 11.152, 9.566], [10.918, 4.862, 6.402], [5.205, 2.208, 2.852], [5.605, 0.289, 8.022], [2.773, 2.417, 7.638], [6.641, 9.538, 4.933], [8.869, 10.524, 9.606], [6.74, 9.401, 8.507], [10.197, 2.019, 4.845]], "P": [[5.623, 2.96, 1.58], [3.429, 5.933, 2.781]], "Si": [[3.034, 10.208, 10.253], [6.523, 7.921, 0.207], [0.735, 9.972, 9.955], [5.676, 0.635, 3.256], [6.329, 5.967, 2.295], [7.729, 1.581, 11.325], [2.583, 8.881, 3.555], [7.89, 3.601, 9.188], [4.02, 3.29, 10.474], [9.781, 11.405, 10.589], [0.195, 2.635, 4.385], [10.054, 0.618, 5.652], [0.273, 7.611, 5.257], [1.288, 0.096, 4.408], [5.348, 10.142, 8.176], [5.161, 8.967, 5.409], [2.562, 2.092, 6.061], [0.566, 5.719, 7.265], [5.917, 1.436, 9.078], [1.814, 3.326, 8.587], [7.2, 11.048, 4.687], [10.606, 8.146, 7.946], [8.096, 9.146, 9.334], [10.338, 2.103, 8.416], [4.644, 4.021, 5.038], [5.577, 6.174, 6.681], [7.375, 4.956, 4.928], [10.448, 5.066, 4.846], [4.296, 9.925, 1.396], [5.839, 5.777, 9.592]]}}, "run_times": ["melt and quench on the learned potential PET-MAD-S 1.6 (with VASP's single points, to correct its pressure), 6 runs (97 to 101 atoms): 4,545 to 7,631 s each on 4 vCPUs (AMD EPYC).", "r²SCAN+rVV10 relaxation in VASP, 6 runs (97 to 101 atoms): 216 to 475 s each on 16 vCPUs (AMD EPYC, Intel Xeon).", "r²SCAN response to a field in VASP, 4 runs (97 to 101 atoms): 629 to 1,454 s each on 16 vCPUs (AMD EPYC, Intel Xeon).", "r²SCAN response to a field in VASP (again, by damped steps, as the Born charges had missed their sum rule), 2 runs (97 to 101 atoms): 1,678 to 1,709 s each on 16 vCPUs (AMD EPYC).", "r²SCAN+rVV10 force constants in VASP, 4 runs (97 to 101 atoms): 561 to 682 s each on 16 vCPUs (AMD EPYC).", "r²SCAN+rVV10 elastic constants in VASP, 6 runs (97 to 101 atoms): 649 to 1,485 s each on 16 vCPUs (AMD EPYC, Intel Xeon).", "HSE06 levels in VASP, 4 runs (97 to 101 atoms): 145 to 204 s each on 16 vCPUs (AMD EPYC).", "r²SCAN optical spectrum in VASP, 4 runs (97 to 101 atoms): 343 to 603 s each on 16 vCPUs (AMD EPYC, Intel Xeon)."]}